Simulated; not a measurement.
{"molecule": "GeMe(vinyl)", "what": "The cross section and rate for the ionisation of methyl(vinyl)germanium by electrons, with its polarisability, in the gas", "formula": "C3H6Ge", "ligands": {"Me": "methyl", "vinyl": "vinyl"}, "about": "Each species is calculated as one molecule in vacuum, in its lowest form found. Molecules are chosen to fill series, and some have never been made.", "series": ["The ions of MMe(vinyl), in the gas", "The ions of Ge(vinyl)X, in the gas", "The ions of GeMeX, in the gas", "The ions of GeMeₙ(vinyl), in the gas", "The ions of GeMe₂₋ₙ(vinyl)ₙ, in the gas"], "method": {"structure": "The lowest form found of the neutral, a singlet, from starts that the learned potential OrbMol-v2 proposed. It was relaxed in ωB97X-D3(BJ), in PySCF.", "cross_section": "The binary-encounter-Bethe (BEB) model of Kim and Rudd (Phys. Rev. A 50, 3954), a formula with no fitted constant, on the binding and kinetic energies of Hartree–Fock orbitals from PySCF 2.15.1. Those are in def2-TZVP. The level with the largest share (96%) of the orbital that ωB97X-D3(BJ)'s ion lacks is moved to ωB97M-V's vertical ionisation energy, as is any that lies above that, and the others keep Hartree–Fock's energies, which are often too deep. The rates depend strongly on those levels, so they're rougher than the peak. It's the total over all the ions that a collision gives, but leaves out excitation followed by autoionisation. Orbitals of like energies are listed together. Atoms beyond Ne have that basis uncontracted, and SBKJC core potentials, after Huo and Kim (Chem. Phys. Lett. 319, 576). Ionisation from those cores is left out.", "on_G₀W₀'s_levels": "The same sum, on ωB97X-D3(BJ)'s orbitals in that basis, with their binding energies from PySCF's G₀W₀ (density-fitted, by analytic continuation), and with no level moved. Each estimates a band of the photoelectron spectrum, without spin–orbit coupling, though beyond about 20 eV a real band often breaks up into satellites. Levels that DFT puts deeper than 40 eV only keep DFT's energies, and are marked so. A level's make-up is Löwdin's, in the free atoms' orbitals.", "dipole_and_polarisability": "ωB97M-V without its VV10 term, in PySCF, with all electrons in x2c-TZVPPall and diffuse functions. The polarisability is the electronic part alone, from the dipole in small static fields."}, "checks_against_measurements": ["On 13 measured peak cross sections of main-group molecules (etchants, CO2 and halides of Si, Ga, Ge and Sn), BEB on Hartree–Fock's levels is off by a mean of 1.54 Å² (20.6%), and it misses the limits that were set beforehand (20% in values, 50% in their differences, and 85% of those with the right sign). Its mean signed error is -9.8%, and its largest is 3.71 Å². Its differences between related molecules are 38% off, and 10 of the 11 that are clearly not zero have the right sign. On those 13, BEB on G₀W₀'s levels is off by 22.7%, and misses the limits too. On 7 more (alcohols, oxides of nitrogen and C2H2), which are too few to judge, the two are off by 12.5% and 20.6%, or 16.1% and 19.5% with a rough value for SiMe4.", "The rates, and the cross sections away from the peak, aren't checked.", "On 240 measured photoelectron bands up to 20 eV, of 50 small closed-shell molecules with no metal (matched in order), G₀W₀ is off by a mean of 0.24 eV (1.6%) and at most 1.0 eV, which passes the limit of 3% that was set beforehand. On 58 measured first bands of closed shells, many with heavy atoms, G₀W₀ is off by a mean of 0.15 eV (1.3%) and at most 0.5 eV, which passes the limit of 3% that was set beforehand. Radicals' aren't checked.", "On 16 measured polarisabilities (of hydrides, halides, three metallocenes and OsO4), ωB97M-V is off by a mean of 0.31 Å³ (3.6%), which passes the limit of 6% that was set beforehand, as do its trends. It had no case like this one, so this counts as unchecked."], "vertical_ionisation_energy_eV": {"ωB97M-V": 8.28, "PBE0-D3(BJ)": 8.17, "r²SCAN-D4": 8.14, "B2GP-PLYP-D3(BJ)": 8.25, "CCSD(T)": 8.41}, "Hartree–Fock_orbitals_[binding_eV,kinetic_eV,electrons]": [[8.4, 17.6, 2, "moved to the ionisation energy"], [10.4, 24.6, 2], [11.1, 28.8, 2], [14.6, 28.9, 2], [15.0, 24.4, 4], [16.5, 28.9, 2], [17.9, 20.8, 2], [21.2, 32.5, 2], [25.3, 31.2, 2], [28.1, 39.8, 2], [305.3, 435.9, 6]], "BEB_cross_section_Å²": {"10 eV": 0.509, "12 eV": 1.39, "15 eV": 2.8, "20 eV": 5.45, "30 eV": 9.02, "50 eV": 11.6, "70 eV": 11.8, "100 eV": 11.2, "200 eV": 8.49, "500 eV": 4.82, "1000 eV": 2.88}, "its_peak": {"eV": 64, "Å²": 11.8}, "BEB_rate_coefficient_for_Maxwellian_electrons_m³_per_s": {"kT = 2 eV": {"value": 6.8e-16, "with_the_methods'_highest_and_lowest_ionisation_energies": [6.4e-16, 7.4e-16]}, "kT = 3 eV": {"value": 4.2e-15, "with_the_methods'_highest_and_lowest_ionisation_energies": [4e-15, 4.4e-15]}, "kT = 5 eV": {"value": 2.2e-14, "with_the_methods'_highest_and_lowest_ionisation_energies": [2.1e-14, 2.2e-14]}, "kT = 10 eV": {"value": 9.6e-14, "with_the_methods'_highest_and_lowest_ionisation_energies": [9.5e-14, 9.8e-14]}}, "on_G₀W₀'s_levels": {"G₀W₀_levels_[binding_eV,kinetic_eV,electrons,make-up]": [[8.4, 19.1, 2, "49% Ge 4p, 23% Ge 4s"], [10.4, 28.0, 4, "78% C 2p"], [13.6, 30.3, 2, "57% C 2p, 38% H 1s"], [14.1, 25.0, 4, "57% C 2p, 34% H 1s"], [15.2, 28.8, 2, "63% C 2p, 21% H 1s"], [16.4, 20.4, 2, "57% C 2p, 22% Ge 4s"], [19.0, 33.0, 2, "33% C 2s, 29% C 2p"], [22.2, 31.7, 2, "50% C 2s, 36% H 1s"], [24.2, 40.1, 2, "65% C 2s"], [279.3, 435.5, 6, "99% C 1s", "DFT's"]], "BEB_cross_section_Å²": {"10 eV": 0.423, "12 eV": 1.34, "15 eV": 2.91, "20 eV": 5.88, "30 eV": 9.8, "50 eV": 12.5, "70 eV": 12.7, "100 eV": 12.0, "200 eV": 9.07, "500 eV": 5.14, "1000 eV": 3.07}, "its_peak": {"eV": 64, "Å²": 12.7}, "BEB_rate_coefficient_for_Maxwellian_electrons_m³_per_s": {"kT = 2 eV": 6.5e-16, "kT = 3 eV": 4.2e-15, "kT = 5 eV": 2.3e-14, "kT = 10 eV": 1e-13}, "agreement": "Its first level, at 8.44 eV, is 2% above ωB97M-V's vertical ionisation energy. Its peak is 8% above that on Hartree–Fock's levels, and its rate at kT = 3 eV is 1% above theirs."}, "in_ωB97M-V": {"dipole_moment_D": 0.83, "mean_polarisability_Å³": 11.3}, "atoms_in_ωB97X-D3(BJ)_Å": "Ge 0.000 0.000 0.000; C -1.841 0.494 -0.566; H -2.165 1.462 -0.182; H -1.892 0.510 -1.661; H -2.543 -0.277 -0.228; C 1.175 -2.466 -0.815; C 0.063 -1.734 -0.924; H 2.024 -2.112 -0.233; H 1.296 -3.437 -1.292; H -0.761 -2.129 -1.518", "run_times": ["ωB97X-D3(BJ) relaxations of a neutral species, with its vibrations, and its single points in four functionals and with spin–orbit coupling, and its ions at that structure, its Hartree–Fock orbitals and its dipole in small fields, in PySCF (10 atoms): 909 s on 4 vCPUs (AMD EPYC).", "ωB97X-D3(BJ) single points of a neutral and its cation, with the neutral's Hartree–Fock orbitals and G0W0 levels, in PySCF (10 atoms): 46 s on 4 vCPUs (Intel Xeon)."]}